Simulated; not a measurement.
{"formula": "Er2Co(SO4)2(TeO3)2", "space_group": "P-1", "property": "effective masses", "method": {"name": "r²SCAN+U without spin–orbit coupling or phonons, as the bare bands' conductivity masses, averaged over each edge's carriers at 300 K", "program": "Our DFT code and BoltzTraP2 26.3.1"}, "notes": ["A carrier's mass is the harmonic mean over directions.", "The distance to the next band is the least at one k-point, among the states within 0.1 eV of the edge.", "A density-of-states mass is that of one band with both spins which would hold as many carriers.", "Real 4f levels, which are left out, can lie within the gap, and then take the place of a band edge.", "The moments are held in their order, which a real crystal may have lost at 300 K. Another order, even of nearly the same energy, can halve or double a heavy mass.", "Values are capped at 50 mₑ. A heavier mass is only rough, and the interpolation's noise can make it far too light.", "These masses can depend strongly on the U, and with the same U two codes differed by a quarter in one of our tests. Real carriers in such a crystal may hop as small polarons, which are left out.", "Coordinates of k are in the reciprocal axes of the conventional cell.", "The remaining notes are on the crystal's structure and ground state.", "Er is calculated as trivalent, with its 4f electrons held in the core, so their moment and levels are left out. Its PAW file is pslibrary's, regenerated with an added f projector that was set by agreement with VASP.", "VASP's runs for spin–orbit coupling didn't start from the ground state's filling of the orbitals, and with a U they may have ended in others.", "In our tests on oxides, the gap in r²SCAN with a U missed measured ones by 0.5 eV on average, and was about as often too wide as too narrow.", "The ground state's values with spin–orbit coupling are our DFT code's without it, plus the changes that VASP finds in r²SCAN+U, since our DFT code can't add it with our PAW files that hold 4f electrons in the core.", "r²SCAN+U can choose the wrong magnetic order, or give one to a crystal that really has none."], "caution": "Some of these results are doubtful; see the notes after them.", "values": {"electron_mass_mₑ": "over 50", "electron_masses_by_direction_mₑ": {"at 2° from a": 38, "at 2° from b": "over 50", "normal to the ab plane": "over 50"}, "electron_density_of_states_mass_mₑ": 13, "effective_density_of_conduction_states_at_300_K_per_cm3": 1.2e+21, "conduction_bottom_at": "near k = (0.06, 0.05, 0.32)", "distance_to_the_next_conduction_band_of_its_spin_eV": 0.34, "distance_to_the_conduction_bottom_of_the_other_spin_eV": 0.38, "hole_mass_mₑ": 11, "hole_masses_by_direction_mₑ": {"at 7° from a": 6.0, "at 16° from [11−1]": 12, "at 11° from [1−1−1]": "over 50"}, "hole_density_of_states_mass_mₑ": 8.3, "effective_density_of_valence_states_at_300_K_per_cm3": 6e+20, "valence_top_at": "zone-boundary point k = (0.5, 0, 0.5)", "distance_to_the_next_valence_band_of_its_spin_eV": 0.08, "distance_to_the_valence_top_of_the_other_spin_eV": 0.03}, "structure": {"cell": {"a": 5.228, "b": 7.756, "c": 8.041, "alpha": 64.59, "beta": 72.86, "gamma": 85.71}, "sites": [["Er", "2i", 0.0779, 0.2517, 0.5186], ["Co", "1a", 0, 0, 0], ["Te", "2i", 0.4856, 0.7243, 0.1637], ["S", "2i", 0.2369, 0.7555, 0.7469], ["O", "2i", 0.0978, 0.5939, 0.7522], ["O", "2i", 0.1331, 0.7735, 0.9295], ["O", "2i", 0.179, 0.9269, 0.5849], ["O", "2i", 0.2474, 0.5585, 0.3983], ["O", "2i", 0.2516, 0.9215, 0.1723], ["O", "2i", 0.2746, 0.1957, 0.7458], ["O", "2i", 0.4728, 0.2692, 0.2893]], "relaxed_in": "r²SCAN+U (U = 2.3 eV on Co)", "starting_structure": "a calculated one from the Materials Project"}, "ground_state": {"method": "r²SCAN+U", "program": "our DFT code", "energy_above_hull_meV_per_atom": 0, "magnetic_order_without_4f_moments": "ferromagnetic", "kind_of_order_is_decided_in_this_method": false}, "notes_on_the_results": {"notes": ["Electrons, whose edge lies at a point near k = (0.06, 0.05, 0.32): 37.9 mₑ at 2° from a, 78 at 2° from b and 240 normal to the ab plane, with a harmonic mean of 69. Their density-of-states mass, that of one band with both spins which would hold as many carriers as all their valleys do, is 13.1 mₑ. At the edge's own wavevector, the next band of its spin lies 0.55 eV higher. Among the states within 0.1 eV of the edge, that vertical distance falls to about 0.34 eV. The other spin's edge lies about 0.38 eV higher.", "Holes, whose edge lies at the zone-boundary point k = (0.5, 0, 0.5): 5.96 mₑ at 7° from a, 11.9 at 16° from [11−1] and 77 at 11° from [1−1−1], with a harmonic mean of 11.3. Their density-of-states mass, that of one band with both spins which would hold as many carriers as all their valleys do, is 8.26 mₑ. At the edge's own wavevector, the next band of its spin lies 0.24 eV lower. Among the states within 0.1 eV of the edge, that vertical distance falls to about 0.08 eV. The other spin's edge lies about 0.03 eV lower.", "HSE06 puts the conduction bottom at Γ, so the electrons' masses may differ from these.", "The remaining notes are on the crystal's structure and ground state.", "The magnetic order is undecided, since the lowest states are too close to rank with confidence."], "on_the_method": {"known_error": "We have no test on magnets or on bands as narrow as its electrons' and holes', whose masses depend strongly on the functional and the U, and whose real carriers often hop as small polarons."}}, "run_times": {"this_property": ["Our DFT code, r²SCAN+U single point with band energies, 5 runs (21 atoms, 160 k-points, spin-polarised): from 27 s (bands at 1 k-point) to 66 s (bands at 320 k-points) on 16 vCPUs (AMD EPYC), summing to 4.4 min.", "BoltzTraP2, band interpolation and Boltzmann transport (21 atoms, 6 bands, 361 irreducible k-points): 5 s on 4 vCPUs (AMD EPYC).", "Together these used 70 vCPU-minutes."]}}